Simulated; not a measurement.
{"formula": "Sr2BiAlS5", "space_group": "Cmc2_1", "property": "piezoelectric response", "method": {"name": "r²SCAN, from the Berry phases and stresses of strained cells, the Born charges and the vibrations at Γ, at 0 K", "program": "dft", "known_error": "In our tests of r²SCAN on three crystals like wurtzite, d₃₃ was 2 to 20% from the measured one, and a soft crystal's coefficients, or those whose electrons' and atoms' parts largely cancel, can be much further off."}, "notes": ["The coefficients are the independent ones of one domain, in Voigt's notation, with x along a and y in the plane of a and b. e is for a held strain, and d for a free crystal. Both change sign in the inverted crystal.", "The values leave out spin–orbit coupling.", "The remaining notes are on the crystal's structure and ground state.", "Without spin–orbit coupling, the gap in r²SCAN of a compound of Pb, Bi or Po can be far wider than the real one, as it is in PbTe and Bi₂Te₃.", "With spin–orbit coupling a gap in r²SCAN is usually too narrow, so it needn't be nearer the real one than the gap without."], "values": {"largest_longitudinal_e_C_per_m2": 0.38, "largest_longitudinal_d_pC_per_N": 4.7, "largest_shear_d_pC_per_N": 11.3, "size_of_hydrostatic_d_pC_per_N": 1.7, "largest_longitudinal_g_mV_m_per_N": 22.2, "largest_thickness_coupling_k2_percent": 0.7, "largest_shear_thickness_coupling_k2_percent": 1.8, "largest_clamped_film_e31f_C_per_m2": 0.32, "largest_harvesting_figure_GPa": 0.49, "e_C_per_m2": {"e15": 0.42, "e24": -0.04, "e31": 0.11, "e32": 0.07, "e33": 0.07}, "d_pC_per_N": {"d15": 11.3, "d24": -1.9, "d31": 0.8, "d32": 0.6, "d33": 0.3}, "elastic_constants_GPa": {"C11": 106, "C12": 30.6, "C13": 31.6, "C22": 66.7, "C23": 38.7, "C33": 66.9, "C44": 21.3, "C55": 36.9, "C66": 29.6}}, "structure": {"cell": {"a": 3.971, "b": 17.741, "c": 12.581}, "sites": [["Sr", "4a", 0, 0.1115, 0], ["Sr", "4a", 0, 0.1262, 0.3504], ["Bi", "4a", 0, 0.2032, 0.646], ["Al", "4a", 0, 0.4505, 0.263], ["S", "4a", 0, 0.0245, 0.6716], ["S", "4a", 0, 0.2867, 0.9951], ["S", "4a", 0, 0.3271, 0.31], ["S", "4a", 0, 0.3484, 0.6729], ["S", "4a", 0, 0.4919, 0.9184]], "relaxed_in": "r²SCAN", "starting_structure": "a calculated one from the Alexandria database"}, "ground_state": {"method": "r²SCAN", "program": "dft", "energy_above_hull_meV_per_atom": 12, "magnetic_order": "none"}, "notes_on_the_results": {"notes": ["The longitudinal e is largest in size along (x, y, z) = (0.80, 0.00, 0.60), at +0.38 C/m². Of that, +0.24 comes from the electrons with the atoms held, and +0.14 from the atoms' shifts, to which the vibration at 198 cm⁻¹ (81% S and 13% Sr, by kinetic energy) gives +0.10.", "A plate's most nearly longitudinal thickness vibration has a coupling k² of up to 0.7%, with the plate's normal along (x, y, z) = (0.72, 0.00, 0.69). Along it, the static permittivity with the cell held is 22.4, and the stiffness against stretching is 97 GPa. A shear thickness vibration's k² is up to 1.8%, with the normal along a. Its motion is along (x, y, z) = (0.00, 0.00, 1.00), with an e of 0.42 C/m² in size and a stiffness at zero field of 36.9 GPa. The static permittivity along that normal is 28.7.", "In a film that its substrate holds in the plane, the transverse coefficient e₃₁,f, which is the charge on its faces for a stretch in the plane, is up to 0.32 C/m² in size, with the film's normal along (x, y, z) = (0.77, 0.00, 0.64). With that normal, e₃₁,f is −0.32 C/m² for a stretch along (x, y, z) = (−0.64, 0.00, 0.77), against −0.10 for one across that. Of the −0.32, −0.20 comes from the electrons with the atoms held, and −0.12 from the atoms' shifts, to which the vibration at 198 cm⁻¹ (81% S and 13% Sr, by kinetic energy) gives −0.12. The harvesting figure e₃₁,f²/ε is up to 0.49 GPa, with the normal along (x, y, z) = (0.75, 0.00, 0.67), where the film's relative permittivity is 23.1.", "In size, the largest longitudinal d is 4.7 pC/N, along (x, y, z) = (0.81, 0.00, 0.58). The largest voltage coefficient g of a plate with electrodes on its faces, which is d over the free crystal's permittivity, both along its normal, is 22.2 mV m/N, along (x, y, z) = (0.75, 0.00, 0.67). The largest shear coefficient of any cut is 11.3 pC/N in size, with the field along a, and the shear in a plane that contains the field. The hydrostatic coefficient, which is the polarisation that an equal pressure on all sides gives, is 1.7 pC/N in size. For a field along the polar axis, in whichever sense gives the larger result, the least of the three principal strain coefficients is 0.3 pC/N. That is no further from zero than its error of 0.8 pC/N, so its sign isn't settled."]}, "run_times": {"this_property": ["r²SCAN DFPT Γ-point phonons, permittivity and Born charges with their ground state (18 atoms, 40 k-points, further k-points of its own for the field's response): 96 s on 16 vCPUs (AMD EPYC).", "r²SCAN single point with Berry-phase polarisation (18 atoms, 98 k-points): 33 s on 4 vCPUs (AMD EPYC).", "r²SCAN single point with Berry-phase polarisation, 6 runs (18 atoms, 98 k-points): 12 to 16 s each on 16 vCPUs (AMD EPYC), summing to 88 s.", "Together these used 51 vCPU-minutes."]}}